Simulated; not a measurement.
{"formula": "SrNiRuP2", "space_group": "I-4m2", "property": "band gap", "method": {"name": "HSE06, without phonons or spin–orbit coupling", "program": "dft", "known_error": "In our tests HSE06 closed several narrow gaps, of up to 0.3 eV, and an optical one of 0.75 eV. A zero can also be false where the real crystal has a lower symmetry."}, "notes": ["The run keeps the crystal's symmetry, so it could miss a gap that needs orbitals or charges to order.", "An atomic sphere holds only a third to three quarters of a 4d or 5d ion's spin."], "caution": "The crystal's structure or ground state is in some doubt; see the notes after the results.", "values": {"band_gap_eV": 0.0, "sizes_of_the_largest_moments_within_atomic_spheres_μB": {"Ni": 0.48, "Ru": 0.21}}, "structure": {"cell": {"a": 3.858, "c": 11.897}, "sites": [["Sr", "2a", 0, 0, 0], ["Ni", "2c", 0, 0.5, 0.25], ["Ru", "2d", 0, 0.5, 0.75], ["P", "4e", 0, 0, 0.3533]], "relaxed_in": "r²SCAN", "starting_structure": "a calculated one from the Alexandria database"}, "ground_state": {"method": "r²SCAN", "program": "dft", "energy_above_hull_meV_per_atom": 44, "band_gap_eV": 0.0, "magnetic_order": "ferromagnetic", "kind_of_order_is_decided_in_this_method": false}, "notes_on_the_results": {"notes": ["Neither spin has a gap at the Fermi level in HSE06.", "The remaining notes are on the crystal's structure and ground state.", "The magnetic order is undecided, since the lowest states are too close to rank with confidence. DFT often gives a metal weak moments that the real one lacks, so this one's may not be real."]}, "run_times": {"this_property": ["HSE06 single point with band energies (5 atoms, 147 k-points, bands at 10 k-points, spin-polarised): 23 s on 16 vCPUs (AMD EPYC)."]}}